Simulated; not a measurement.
{"fragment": "Ni(EtCp)", "formula": "NiC7H9", "abbreviations": {"EtCp": "ethylcyclopentadienyl, C7H9"}, "face": "NiAl(100)", "about": "Part of a network of reactions for the thermal atomic layer deposition of NiAl on itself. The slab was cut from the crystal at rev-vdW-DF2's lattice (a = 2.881 Å), and is 8.6 Å thick, with its lowest 57% of atoms held and Al outermost. In rev-vdW-DF2 its surface energy is 26% above that of the lowest face that was tried, (110), at chemical potentials midway between those of the film's equilibria with its two neighbouring solids. In rev-vdW-DF2's tests of this slab with Cl, CO and an adatom, a finer k-mesh than the energies' moved an energy of adsorption by up to 0.02 eV (1.4%), a wider cell (where the site was the same) by 0.007 eV (0.4%), and more held layers by 0.03 eV (1.9%), where the percentages are of those energies' mean size.", "method": "Plane-wave PAW DFT. rev-vdW-DF2 made the structures and vibrations, from starts that learned potentials proposed, and r²SCAN+rVV10, optB88-vdW and RPBE are single points on those structures. optB88-vdW is close kin to rev-vdW-DF2, so their agreement shows little, and RPBE has no dispersion, so it binds large fragments too weakly. A star marks what is adsorbed. Each fragment is alone in its cell on a clean face, where a film that grows is crowded and rough. Energies are electronic, with no zero-point energy unless they say so. The slab is Al48Ni36, with its lowest 48 atoms held, in a cell of 1.00 nm² by 27.5 Å, with a dipole correction. Its k-mesh is 2×2 shifted for structures and 3×3 shifted for energies, which are extrapolated from a Gaussian smearing of 0.2 eV. Each energy had a search for lower electronic states. rev-vdW-DF2's also tested for a magnet, and the other methods have spin only where it found one. Free molecules and solids were relaxed in rev-vdW-DF2 too, in cells and meshes of their own, and each method has one cutoff for them and the slab. Atoms count as bonded within 1.22 times the sum of their covalent radii plus 0.1 Å, and hollows of different stacking aren't told apart. Wavenumbers are with the slab held still, so by the reduced mass the stretch of a bond to one of its atoms is too low, by up to about half where that atom is much the lighter.", "search": "The learned potential PET-MAD relaxed 112 starts, which were made by docking it at random sites. It then tried 96 changes to the lowest. Another learned potential relaxed 144 more starts. DFT relaxed 5 of the proposed structures.", "known_errors": ["Against 9 binding energies of H, O and small molecules on Ru, Rh and Ir, derived from measurements, the mean absolute error was 0.33 eV (29% of the mean size) in rev-vdW-DF2, 0.49 (43%) in r²SCAN+rVV10, 0.33 (29%) in optB88-vdW and 0.29 (25%) in RPBE. In rev-vdW-DF2, all of them were too strong. RPBE's error is mostly that of NH₃ and two alkanes, which it binds too weakly or not at all. In rev-vdW-DF2, 7 differences between them of over 0.2 eV (0.61 on average) were 25% off, and 100% had the right sign. So rev-vdW-DF2 missed our pass mark (0.2 eV and 25%, with differences under 50% off and 85% right in sign). Trends between faces are barely tested. No measured case had a halogen, a precursor or a large ligand, or was on Mo or a compound.", "In all 26 whole reactions that were checked against tabulated enthalpies (of metal halides, carbonyls and RuO₄), all four methods put the way from the gaseous precursor to the film too far uphill, by a mean 1.6 to 1.9 eV a molecule (47% to 57% of the mean size). Their spread doesn't show this error, and how it's shared among the steps is unknown.", "A random 75 early fragments were searched again, about three times as hard and from another seed. In rev-vdW-DF2 that found a state over 0.1 eV lower (3% of a mean formation energy) in 6 of them, by at most 0.8 eV. The larger ones among them had had about 50 to 65 starts on PET-MAD, where later ones have 112."], "first_starts_that_became_something_else_on_PET-MAD": {"Ni(cyclo[C(CH2CH3)CHCCHCH])* + H*": 2}, "formation_energy_eV": {"reaction": "Ni(solid) + 7 CH4(g) → Ni(EtCp)* + 9.5 H2(g)", "rev-vdW-DF2": 4.5, "r²SCAN+rVV10": 5.25, "optB88-vdW": 4.47, "RPBE": 6.27, "range": "1.80 eV, 35% of their mean size (0.78 eV without RPBE)", "signs": "agree"}, "in_rev-vdW-DF2": {"bonded": "Ni to 4 Al and 1 Ni", "bonds_to_the_slab_Å": {"Ni1–Al(s)": [2.45, 2.45, 2.45, 2.46], "Ni1–Ni(s)": [2.76]}, "own_bonds_Å": {"C2–C6": 1.53, "Ni1–C9": 2.17, "C6–C9": 1.5, "Ni1–C10": 2.13, "C9–C10": 1.43, "Ni1–C12": 2.1, "C10–C12": 1.43, "Ni1–C14": 2.1, "C12–C14": 1.44, "Ni1–C16": 2.12, "C9–C16": 1.44, "C14–C16": 1.44}, "bader_charge_e": -1.44, "bader_charges_e": {"Ni1": -1.15, "C2": 0.02, "C6": 0.06, "C9": -0.07, "C10": -0.11, "C12": -0.12, "C14": -0.14, "C16": -0.12}, "work_function_eV": {"clean": 4.22, "with_it": 3.56}, "d_band_centre_of_the_bonded_atoms_when_clean_eV": -1.98, "largest_move_of_a_slab_atom_Å": 0.11, "wavenumbers_cm-1": "43 50 58 84 118 137 151 186 218 251 287 333 361 421 570 576 610 755 800 804 820 844 876 890 970 1004 1026 1034 1046 1063 1184 1214 1248 1292 1334 1343 1362 1376 1413 1443 1447 1455 2876 2924 2930 2989 3012 3112 3121 3128 3140", "poses_and_their_eV_above_it_on_the_structures_mesh": [["Ni to 4 Al and 1 Ni", 0.0], ["Ni to 4 Al and 1 Ni", 0.02], ["Ni to 4 Al and 1 Ni; C to 1 Al (×3)", 0.21], ["Ni to 4 Al and 1 Ni; C to 1 Al (×4)", 0.34], ["Ni to 4 Al and 1 Ni; C to 1 Al (×3)", 0.41]], "structure_Å": "Ni1 0.00 0.00 1.36; C2 -0.14 -3.40 3.74; H3 0.48 -3.54 2.83; H4 0.54 -3.21 4.58; H5 -0.66 -4.35 3.93; C6 -1.14 -2.26 3.55; H7 -1.86 -2.52 2.75; H8 -1.75 -2.15 4.47; C9 -0.52 -0.93 3.25; C10 0.88 -0.61 3.20; H11 1.70 -1.32 3.31; C12 1.02 0.80 3.01; H13 1.96 1.36 2.99; C14 -0.29 1.37 2.93; H15 -0.53 2.43 2.88; C16 -1.24 0.30 3.06; H17 -2.32 0.41 3.08; Ni(s) 0.00 0.00 -1.40; Al(s) -0.39 1.99 -0.03; Al(s) 1.99 0.39 -0.02; Al(s) -1.98 -0.42 -0.01; Al(s) 0.40 -1.99 -0.01"}, "run_times": ["a search for a fragment's poses with the learned potential PET-MAD (101 atoms): 743 s on 16 vCPUs (AMD EPYC).", "relaxations with a learned potential, and not DFT (101 atoms): 18 s on one shared H100.", "rev-vdW-DF2 relaxation of a slab, 6 runs (84 to 101 atoms): 53 to 413 s each on 16 vCPUs (AMD EPYC, Intel Xeon).", "rev-vdW-DF2 single point on a slab, with a search for lower electronic states, 3 runs (84 to 101 atoms): 37 to 341 s each on 16 vCPUs (AMD EPYC, Intel Xeon).", "r²SCAN+rVV10 single point on a slab, with a search for lower electronic states, 2 runs (84 to 101 atoms): 130 to 287 s each on 16 vCPUs (AMD EPYC, Intel Xeon).", "optB88-vdW single point on a slab, with a search for lower electronic states, 2 runs (84 to 101 atoms): 73 to 75 s each on 16 vCPUs (Intel Xeon).", "RPBE single point on a slab, with a search for lower electronic states, 2 runs (84 to 101 atoms): 32 to 44 s each on 16 vCPUs (AMD EPYC, Intel Xeon).", "rev-vdW-DF2 force constants of an adsorbate by finite differences in the DFT code, 3 runs (101 atoms): 774 to 1,284 s each on 16 vCPUs (Intel Xeon)."]}